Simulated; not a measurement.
{"formula": "Pb3Bi2S6", "space_group": "Cmcm", "property": "the thermal expansion, the Grüneisen parameter, and the volume and bulk modulus when warm", "method": {"name": "quasi-harmonic phonons, starting from the crystal as relaxed in r²SCAN+rVV10", "program": "The DFT code; the learned potential PET-OMAD; the learned potential PET-MAD; the learned potential PET-OMat", "settings": {"functional": "r2SCAN", "axes": false}, "run_in": "r²SCAN+rVV10", "in_general": "Phonons at a few wavevectors are calculated with the crystal pulled and pushed, after relaxing it in the chosen functional. Grüneisen's relation gives the expansion, at the volume of 0 K. Further anharmonicity and magnetic disorder are left out. For 50 simple crystals at 300 K, PBEsol and r²SCAN were typically 5–10% off measurement, and one time in ten a quarter off (Adachi, 2009; Corruccini and Gniewek, 1961; others). The DFT code gives the forces and stresses. Our own scripts take the compliance and the phonons by finite differences, and sum over the modes. Learned potentials, on structures that they relaxed, usually guide the choice of wavevectors and swelling.", "caveats": ["The real crystal has Pb and Bi mixed almost equally on two sites. This is an ordered model of it, with Bi on the one that it seems to prefer."]}, "structure": {"cell": {"a": 4.088, "b": 13.392, "c": 20.708}, "sites": [["Pb", "4c", 0, 0.1831, 0.25], ["Bi", "8f", 0, 0.084, 0.6332], ["Pb", "8f", 0, 0.3567, 0.5468], ["S", "4a", 0, 0, 0], ["S", "4c", 0, 0.8298, 0.25], ["S", "8f", 0, 0.2736, 0.1051], ["S", "8f", 0, 0.4505, 0.6644]], "relaxed_in": "r²SCAN+rVV10", "starting_structure": "a guess, made by exchanging Pb and Bi on two sites of an entry of the Crystallography Open Database"}, "values": {"mean_linear_thermal_expansion_at_300_K_by_r²SCAN+rVV10_in_10⁻⁶/K": null, "mean_linear_thermal_expansion_from_300_to_1000_K_by_r²SCAN+rVV10_in_10⁻⁶/K": null, "mean_Grüneisen_parameter_at_300_K_by_r²SCAN+rVV10": null, "thermal_pressure_coefficient_at_300_K_by_r²SCAN+rVV10_in_MPa/K": null, "Reuss_bulk_modulus_at_300_K_by_r²SCAN+rVV10_in_GPa": null, "heat_capacity_at_constant_pressure_at_300_K_by_r²SCAN+rVV10_in_J/(K·mol_of_atoms)": null, "volume_at_300_K_with_vibrations_by_r²SCAN+rVV10_in_Å³_per_atom": null, "mean_linear_thermal_expansion_at_300_K_in_the_full_quasi-harmonic_approximation_by_r²SCAN+rVV10_in_10⁻⁶/K": null, "share_of_the_positive_part_of_the_expansion_at_300_K_that_modes_with_a_negative_Grüneisen_parameter_cancel_by_r²SCAN+rVV10_in_%": null}, "notes_on_the_results": {"notes": ["Thermal expansion, quasi-harmonic to first order, in the DFT code with r²SCAN+rVV10. The expansion isn't settled, since at the volume that the crystal has at rest there is an imaginary mode of 13i cm⁻¹ at q = (1, 0, 1/2) ≡ (0, 1, 1/2), which has 80% of its kinetic energy on Pb. The energy's lowest curvature along any of the modes is −0.098 eV/Å², which here the atoms' finite shifts or the k-points could feign, so whether the crystal is unstable isn't known. Also, in the learned potentials PET-OMAD, PET-MAD and PET-OMat, which relax the structure in place of DFT, the crystal has imaginary modes of 31i, 22i and 38i cm⁻¹ at rest or under a slight strain, and in DFT a frozen phonon at q = (0, 1, 0) lowers its energy by only 0.4 meV per atom with nothing relaxed. This project counts a crystal as unstable only from 1 meV per atom, but the fall might pass that once relaxed, and the quasi-harmonic approximation doesn't hold even for a shallow well. Here q is in the reciprocal axes of the conventional cell. After ≡ comes the shortest equivalent wavevector."]}, "run_times": {"this_calculation": ["The learned potential PET-OMAD, relaxation, and quasi-harmonic phonons in supercells (22-atom unit cell): 2.3 min on 4 vCPUs (AMD EPYC).", "The learned potential PET-MAD, relaxation, and quasi-harmonic phonons in supercells (22-atom unit cell): 3.0 min on 4 vCPUs (AMD EPYC).", "The learned potential PET-OMat, relaxation, and quasi-harmonic phonons in supercells (22-atom unit cell): 2.1 min on 4 vCPUs (AMD EPYC).", "The learned potential PET-MAD, search for soft phonons and shears in small supercells, with nothing relaxed (22-atom unit cell, 6 irreducible q-points): 79 s on 4 vCPUs (AMD EPYC).", "The learned potential PET-OMat, search for soft phonons and shears in small supercells, with nothing relaxed (22-atom unit cell, 6 irreducible q-points): 60 s on 4 vCPUs (AMD EPYC).", "r²SCAN+rVV10 single point, 118 runs: from 9 s (22 atoms, 90 k-points) to 8.9 min (44 atoms, 60 k-points) on 16 vCPUs, summing to 3.9 h.", "Together these used 64 vCPU-hours."]}}